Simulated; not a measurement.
{"formula": "Ca2BiRhO6", "space_group": "P2_1/c", "property": "band gap", "method": {"name": "HSE06, without phonons or spin–orbit coupling, but for the values that name the coupling", "program": "dft"}, "notes": ["The change that spin–orbit coupling makes to the gap is from HSE06 made self-consistent with it."], "structure": {"cell": {"a": 5.52, "b": 5.738, "c": 9.52, "beta": 124.07}, "sites": [["Ca", "4e", 0.2739, 0.0645, 0.7529], ["Bi", "2a", 0, 0, 0], ["Rh", "2d", 0.5, 0, 0.5], ["O", "4e", 0.1412, 0.044, 0.2584], ["O", "4e", 0.2636, 0.6954, 0.0622], ["O", "4e", 0.3731, 0.2032, 0.0596]], "relaxed_in": "r²SCAN", "starting_structure": "a calculated one from the Alexandria database"}, "values": {"band_gap_eV": 1.47, "gap_type": "direct", "valence_top_at": "Γ", "conduction_bottom_at": "Γ", "least_direct_gap_eV": 1.47, "band_gap_with_spin_orbit_eV": 1.46, "least_direct_gap_with_spin_orbit_eV": 1.46}, "ground_state": {"method": "r²SCAN", "program": "dft", "energy_above_hull_meV_per_atom": 37, "band_gap_eV": 0.52, "band_gap_with_spin_orbit_eV": 0.53, "magnetic_order": "none"}, "notes_on_the_results": {"notes": ["The coupling changes the ground state's gap, and its direct gaps on average, by so little that the bands are taken not to be inverted by it."], "on_the_method": {"known_error": "In our tests on 13 compounds of Ru, Rh or Os without moments, to which it gave under 2.3 eV, HSE06's gap was always wider than the measured one, by 0.35 eV on average."}}, "run_times": {"this_property": ["HSE06 single point with band energies, 3 runs (20 atoms): from 32 s (24 k-points, bands at 6 k-points) to 1.8 min (75 k-points, bands at 9 k-points) on 16 vCPUs (AMD EPYC), summing to 3.1 min.", "HSE06+SOC single point (20 atoms, 54 k-points): 4.1 min on 16 vCPUs (AMD EPYC).", "Together these used 1.9 vCPU-hours."]}}